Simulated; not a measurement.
{"formula": "Ce3Sn", "space_group": "Pm-3m", "property": "magnetic ground state among collinear orders", "method": {"name": "r²SCAN", "program": "dft", "known_error": "On compounds of Ce, Yb and the actinides in our tests, it told rightly whether a magnet has a net moment or is an antiferromagnet in 29 of 41, and gave moments to 30 of 43 that have no magnetic order."}, "notes": ["The moments are spins alone, and a site's is that within a sphere whose radius is about 0.4 of its atom's shortest bond.", "The values with spin–orbit coupling rest on a further run, with no atom moved and the spins started along c. All the others leave it out. A small change in Ce's spin doesn't show that the coupling matters little.", "The polarisation is averaged over about 0.1 eV.", "r²SCAN leaves the 4f electron of trivalent Ce at the Fermi level, which can make an insulator a metal. A partly filled 4f shell has several states in r²SCAN, and a calculation can end in one that is up to 0.1 eV per atom above the lowest.", "r²SCAN can give a metal moments that are too large, or that the real one lacks, and can choose the wrong order.", "The moment on Ce is the spin alone, without the orbital moment, which opposes the spin and is usually larger."], "caution": "Some of these results are doubtful; see the notes after them.", "structure": {"cell": {"a": 4.874}, "sites": [["Ce", "3c", 0, 0.5, 0.5], ["Sn", "1a", 0, 0, 0]], "relaxed_in": "r²SCAN", "starting_structure": "a measured one from the Crystallography Open Database"}, "values": {"magnetic_order": "ferromagnetic", "kind_of_order_is_decided_in_this_method": true, "net_moment_μB_per_formula_unit": 5.0, "magnetisation_T": 0.5, "site_moments_μB": {"Ce": 1.38, "Sn": -0.11}, "spin_polarisation_at_fermi_level_percent": 41, "with_spin_orbit": {"sizes_of_spin_moments_μB": {"Ce": 1.35}, "net_spin_moment_μB_per_formula_unit": 4.93}, "without_it_on_the_same_k_points": {"sizes_of_spin_moments_μB": {"Ce": 1.38}, "net_spin_moment_μB_per_formula_unit": 5.0}, "list_of_orders": [{"order": "parallel spins", "energy_meV_per_magnetic_atom": 0}, {"order": "spins opposed in 1/4 of the Ce–Ce pairs at 3.44 Å and half at 4.87 Å", "energy_meV_per_magnetic_atom": 33}, {"order": "spins opposed in 1/3 of the Ce–Ce pairs at 3.44 Å and 1/3 at 4.87 Å", "energy_meV_per_magnetic_atom": 39}, {"order": "spins opposed in half of the Ce–Ce pairs at 3.44 Å and all at 4.87 Å (1.0 μB on Ce)", "energy_meV_per_magnetic_atom": 58}]}, "ground_state": {"method": "r²SCAN", "program": "dft", "energy_above_hull_meV_per_atom": 0}, "notes_on_the_results": {"notes": ["By their coarse meshes of k-points, the list's energies can be several meV off.", "This is the lowest state found from seven collinear starts. The list's distances and energies, per Ce, are from rougher runs with fewer k-points, on the structure relaxed from parallel spins. With the two compared states relaxed and with the full k-points, the best other state of short period lies 37 meV per Ce higher. An order that turns over less often, as with two layers up and two down, lies closer to parallel spins, at +33 meV per Ce in the rougher runs, but isn't counted as the best other state. The list leaves out further states, from +62 up."]}}